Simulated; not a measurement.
{"formula": "CrSiAsO", "space_group": "Pmc2_1", "property": "phonon spectrum", "method": {"name": "harmonic phonons by finite displacements in r²SCAN", "program": "The DFT code for the forces and phonopy 4.13 for the interpolation, with our own scripts for the force constants and sums", "known_error": "In our tests on crystals that r²SCAN makes magnetic metals, the highest optical frequency at Γ, without any longitudinal shift, was typically 4% from the measured one and at worst 19% (12 crystals), but it gave a stable ferromagnet (hcp Co) a large imaginary mode in two programs."}, "notes": ["The force constants are from frozen waves at 8 distinct wavevectors, on a superlattice that is at least 11 Å across.", "The electrons are smeared by 0.15 eV, which weakens any anomaly that comes from the Fermi surface.", "The sums over the modes are given whether or not the crystal survives to each temperature, and leave out anharmonicity, thermal expansion, the electrons' part and the spins' part.", "The k-points can move a metal's low modes far: in our tests a denser mesh raised one by half in one metal, and made a large imaginary one real in another.", "An instability that the Fermi surface causes between the calculated wavevectors could be missed, as could a weak one to a uniform strain.", "The Debye temperature is that of a Debye spectrum with the same mean frequency, and can lie far from the usual one, which rests on the sound waves.", "The dispersion's lines are in the reciprocal axes of the conventional cell, and run from Γ up to the wave that doubles the primitive cell. A point with * is interpolated, which is least sure for the lowest branches, and can make a real mode imaginary.", "Wavevectors q are in the reciprocal axes of the conventional cell.", "The remaining notes are on the crystal's structure and ground state.", "The crystal's relaxation began in space group Pmc2_1 with 8 atoms in the primitive cell, and didn't keep that symmetry.", "r²SCAN can give a metal moments that are too large, or that the real one lacks, and can choose the wrong order."], "caution": "Some of these results are doubtful; see the notes after them.", "values": {"has_imaginary_modes": false, "highest_frequency_cm-1": 895, "optical_frequencies_at_gamma_cm-1": [83, 98, 107, 124, 130, 135, 137, 143, 158, 159, 159, 168, 182, 193, 199, 200, 207, 209, 209, 210, 214, 228, 233, 239, 272, 279, 286, 318, 334, 349, 362, 366, 383, 407, 413, 445, 453, 457, 466, 488, 498, 849, 870, 884, 884], "frequencies_at_zone_boundary_cm-1": {"q = (0, 1/2, 0)": [56, 61, 79, 85, 112, 115, 119, 127, 138, 147, 151, 153, 155, 166, 175, 177, 182, 188, 198, 199, 203, 213, 217, 222, 230, 237, 243, 256, 271, 286, 321, 335, 353, 367, 379, 383, 404, 408, 442, 451, 451, 468, 486, 516, 850, 876, 884, 884], "q = (0, 0, 1/2)": [65, 65, 89, 89, 110, 110, 124, 124, 139, 139, 157, 157, 159, 159, 174, 174, 179, 179, 191, 191, 201, 201, 217, 217, 236, 236, 248, 248, 283, 283, 327, 327, 358, 358, 379, 379, 415, 415, 459, 459, 462, 462, 504, 504, 856, 856, 884, 884], "q = (1/2, 0, 0)": [65, 69, 75, 77, 80, 90, 107, 119, 132, 133, 144, 154, 163, 170, 172, 174, 180, 185, 202, 206, 206, 210, 218, 219, 220, 241, 259, 264, 277, 286, 326, 333, 334, 362, 370, 391, 403, 413, 443, 453, 462, 468, 487, 497, 847, 869, 886, 895], "q = (1/2, 0, 1/2)": [76, 76, 94, 94, 98, 98, 122, 122, 125, 125, 152, 152, 172, 172, 177, 177, 189, 189, 194, 194, 200, 200, 201, 201, 241, 241, 246, 246, 289, 289, 327, 327, 346, 346, 389, 389, 409, 409, 460, 460, 470, 470, 499, 499, 854, 854, 886, 886], "q = (1/2, 1/2, 0)": [76, 82, 89, 97, 104, 108, 117, 119, 124, 135, 146, 151, 165, 174, 175, 182, 183, 188, 191, 200, 200, 209, 214, 222, 239, 240, 243, 247, 288, 289, 324, 340, 340, 344, 390, 395, 401, 408, 439, 449, 456, 469, 485, 515, 848, 874, 887, 889], "q = (1/2, 1/2, 1/2)": [78, 78, 99, 99, 117, 117, 128, 128, 150, 150, 154, 154, 160, 160, 167, 167, 179, 179, 197, 197, 211, 211, 213, 213, 230, 230, 243, 243, 288, 288, 328, 328, 347, 347, 392, 392, 406, 406, 451, 451, 466, 466, 514, 514, 858, 858, 885, 885], "q = (0, 1/2, 1/2)": [93, 93, 96, 96, 116, 116, 123, 123, 148, 148, 149, 149, 164, 164, 167, 167, 181, 181, 202, 202, 208, 208, 216, 216, 220, 220, 253, 253, 277, 277, 327, 327, 362, 362, 382, 382, 410, 410, 452, 452, 458, 458, 519, 519, 858, 858, 885, 885]}, "dispersion_cm-1": {"(ζ, 0, 0)": {"ζ = 0": [0, 0, 0, 83, 98, 107, 124, 130, 135, 137, 143, 158, 159, 159, 168, 182, 193, 199, 200, 207, 209, 209, 210, 214, 228, 233, 239, 272, 279, 286, 318, 333, 349, 362, 366, 383, 407, 413, 445, 453, 457, 466, 488, 498, 849, 870, 883, 884], "ζ = 1/4*": [34, 38, 56, 79, 98, 104, 106, 121, 135, 144, 145, 157, 157, 163, 172, 175, 189, 195, 199, 200, 205, 210, 214, 220, 226, 238, 249, 269, 278, 286, 321, 333, 342, 364, 366, 387, 405, 413, 444, 453, 460, 467, 488, 498, 848, 869, 885, 890], "ζ = 1/2": [65, 69, 75, 77, 80, 90, 107, 119, 132, 133, 144, 154, 163, 170, 172, 174, 180, 185, 202, 206, 206, 210, 218, 219, 220, 241, 259, 264, 277, 286, 326, 333, 334, 362, 370, 391, 403, 413, 443, 453, 462, 468, 487, 497, 847, 869, 886, 895]}, "(0, ζ, 0)": {"ζ = 0": [0, 0, 0, 83, 98, 107, 124, 130, 135, 137, 143, 158, 159, 159, 168, 182, 193, 199, 200, 207, 209, 209, 210, 214, 228, 233, 239, 272, 279, 286, 318, 333, 349, 362, 366, 383, 407, 413, 445, 453, 457, 466, 488, 498, 849, 870, 883, 884], "ζ = 1/4*": [34, 41, 78, 88, 102, 111, 120, 124, 130, 144, 146, 152, 158, 161, 167, 181, 186, 198, 201, 206, 209, 212, 213, 221, 228, 232, 238, 266, 276, 286, 319, 336, 348, 364, 373, 383, 405, 411, 445, 452, 454, 467, 485, 508, 850, 873, 884, 884], "ζ = 1/2": [56, 61, 79, 85, 112, 115, 119, 127, 138, 147, 151, 153, 155, 166, 175, 177, 182, 188, 198, 199, 203, 213, 217, 222, 230, 237, 243, 256, 271, 286, 321, 335, 353, 367, 379, 383, 404, 408, 442, 451, 451, 468, 486, 516, 850, 876, 884, 884]}, "(0, 0, ζ)": {"ζ = 0": [0, 0, 0, 83, 98, 107, 124, 130, 135, 137, 143, 158, 159, 159, 168, 182, 193, 199, 200, 207, 209, 209, 210, 214, 228, 233, 239, 272, 279, 286, 318, 333, 349, 362, 366, 383, 407, 413, 445, 453, 457, 466, 488, 498, 849, 870, 883, 884], "ζ = 1/4*": [36, 51, 80, 95, 95, 103, 125, 129, 133, 137, 144, 156, 158, 164, 174, 174, 185, 187, 190, 201, 204, 208, 213, 218, 233, 238, 240, 263, 280, 285, 321, 331, 352, 364, 369, 383, 411, 416, 451, 455, 463, 463, 496, 501, 850, 865, 884, 884], "ζ = 1/2": [65, 65, 89, 89, 110, 110, 124, 124, 139, 139, 157, 157, 159, 159, 174, 174, 179, 179, 191, 191, 201, 201, 217, 217, 236, 236, 248, 248, 283, 283, 327, 327, 358, 358, 379, 379, 415, 415, 459, 459, 462, 462, 504, 504, 856, 856, 884, 884]}}, "density_of_states": {"bin_width_cm-1": 50, "percent_of_modes": [1, 8, 14, 19, 15, 6, 6, 7, 6, 8, 3, 0, 0, 0, 0, 0, 1, 7]}, "mean_frequency_cm-1": 301, "mean_frequency_by_element_cm-1": {"Cr": 219, "Si": 344, "As": 172, "O": 467}, "debye_temperature_of_the_mean_frequency_K": 577, "widest_gap_cm-1": 327, "branch_groups": [{"branches": 30, "range_cm-1": [0, 291], "kinetic_energy_percent": {"As": 37, "Cr": 34, "Si": 19}}, {"branches": 6, "range_cm-1": [318, 395], "kinetic_energy_percent": {"O": 39, "Si": 37, "Cr": 18}}, {"branches": 2, "range_cm-1": [401, 417], "kinetic_energy_percent": {"Si": 61, "As": 15, "O": 15}}, {"branches": 4, "range_cm-1": [439, 471], "kinetic_energy_percent": {"O": 59, "Si": 26, "Cr": 11}}, {"branches": 2, "range_cm-1": [484, 520], "kinetic_energy_percent": {"O": 61, "Si": 29}}, {"branches": 2, "range_cm-1": [847, 876], "kinetic_energy_percent": {"O": 77, "Si": 23}}, {"branches": 2, "range_cm-1": [883, 895], "kinetic_energy_percent": {"O": 61, "Si": 38}}], "zero_point_energy_meV_per_atom": 55.9, "vibrational_free_energy_meV_per_atom": {"50 K": 56, "100 K": 54, "200 K": 42, "298 K": 21, "600 K": -79, "1000 K": -269}, "vibrational_entropy_J_per_K_mol_atoms": {"50 K": 1.6, "100 K": 6.4, "200 K": 16.1, "298 K": 23.7, "600 K": 39.2, "1000 K": 51.5}, "isochoric_heat_capacity_J_per_K_mol_atoms": {"50 K": 3.8, "100 K": 10.4, "200 K": 17.4, "298 K": 20.5, "600 K": 23.5, "1000 K": 24.4}, "isochoric_specific_heat_at_298_K_J_per_g_K": 0.479, "mean_on_site_force_constant_N_per_m": {"Cr": 176, "Si": 275, "As": 162, "O": 263}, "rms_displacement_along_one_axis_at_298_K_Å": {"Cr": 0.08, "Si": 0.093, "As": 0.082, "O": 0.087}, "rms_displacement_along_one_axis_at_0_K_Å": {"Cr": 0.043, "Si": 0.052, "As": 0.04, "O": 0.057}, "rms_displacement_by_axis_at_298_K_Å": {"Cr": {"a": 0.08, "b": 0.082, "c": 0.079}, "Si": {"a": 0.087, "b": 0.084, "c": 0.106}, "As": {"a": 0.083, "b": 0.081, "c": 0.081}, "O": {"a": 0.088, "b": 0.09, "c": 0.084}}}, "structure": {"cell": {"a": 7.86, "b": 5.767, "c": 5.637}, "sites": [["Cr", "4c", 0.2323, 0.1243, 0.8027], ["Si", "2a", 0, 0.4037, 0.7438], ["Si", "2b", 0.5, 0.2901, 0.3941], ["As", "2a", 0, 0.1874, 0.1454], ["As", "2b", 0.5, 0.3207, 0.9802], ["O", "4c", 0.3316, 0.149, 0.4821]], "relaxed_in": "r²SCAN", "starting_structure": "a calculated one from the Open Quantum Materials Database"}, "ground_state": {"method": "r²SCAN", "program": "dft", "energy_above_hull_meV_per_atom": 439, "magnetic_order": "antiferromagnetic"}, "notes_on_the_results": {"notes": ["The zone's boundary is listed only where a wave doubles the cell. The softest mode there has 43% of its kinetic energy on As, 36% on Cr and 12% on Si, and moves the atoms mostly along a.", "It's calculated as a metal, without LO–TO splitting, so if the real crystal has a gap, the top of each band of modes may be too low.", "The forces are those of its calculated antiferromagnetic order at 0 K.", "The remaining notes are on the crystal's structure and ground state.", "Another structure of this formula, one from OQMD in space group Pmc2_1 too but with its atoms arranged differently, lies 15 meV per atom below the crystal.", "Against the structure on which the magnetic orders were first compared, the lowest one's relaxation strains the crystal by up to 4.0% and shifts atoms by up to 1.45 Å.", "The ground state's bands, in r²SCAN, touch or overlap only slightly, and that functional can close a real gap."]}, "run_times": {"this_property": ["r²SCAN single point, 119 runs (spin-polarised): from 46 s (16 atoms, 192 k-points) to 4.0 min (32 atoms, 96 k-points) on 16 vCPUs, summing to 4.3 h.", "phonopy, phonon spectrum and thermal properties from given force constants (16 atoms): 3 s on 4 vCPUs (Intel Xeon).", "phonopy, phonon density of states from given force constants (16 atoms): 2 s on 4 vCPUs (Intel Xeon).", "phonopy, phonon dispersion from given force constants (16 atoms): 1 s on 4 vCPUs (Intel Xeon).", "Together these used 69 vCPU-hours."]}}